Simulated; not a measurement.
{"formula": "La2Co3NiSi4", "space_group": "P-4m2", "property": "plasma frequency and Fermi velocity", "method": {"name": "r²SCAN", "program": "The DFT code and BoltzTraP2 26.3.1", "known_error": "In our tests on 28 metals, its plasma frequencies missed the measured ones by 13% in the median and were mostly too high, most of all in the magnets Fe and FeSn, at 1.7 and 2.6 times the measured."}, "notes": ["BoltzTraP2 interpolated the bands from 5338 irreducible k-points. The sums over the Fermi surface are at 300 K, without spin–orbit coupling, averaged over magnetic domains. The plasma frequency is Drude's, unscreened. All electrons are taken to have one mean free path λ, which isn't calculated. Correlations that make electrons heavier are left out.", "These are the figures of the magnetic order that is given, and can change much with that order.", "The remaining notes are on the crystal's structure and ground state.", "r²SCAN puts the magnetic metals Cr, Fe and Co too low in energy beside many of their compounds, so one that has been made can seem unstable, most of all where that element is among its competing phases.", "r²SCAN can give a metal moments that are too large, or that the real one lacks, and can choose the wrong order."], "caution": "The crystal's structure or ground state is in some doubt; see the notes after the results.", "values": {"plasma_frequency_eV": 2.87, "rms_fermi_velocity_1e5_m_per_s": 3.0, "resistivity_times_mean_free_path_1e-16_ohm_m2": 19.4, "lowest_plasma_frequency_eV": 2.78, "highest_plasma_frequency_eV": 3.03, "resistivity_times_mean_free_path_along_best_axis_1e-16_ohm_m2": 17.4, "resistivity_times_mean_free_path_along_worst_axis_1e-16_ohm_m2": 20.5}, "structure": {"cell": {"a": 4.045, "c": 9.936}, "sites": [["La", "2g", 0, 0.5, 0.2487], ["Co", "1a", 0, 0, 0], ["Co", "1b", 0.5, 0.5, 0], ["Co", "1c", 0.5, 0.5, 0.5], ["Ni", "1d", 0, 0, 0.5], ["Si", "2g", 0, 0.5, 0.6132], ["Si", "2g", 0, 0.5, 0.8901]], "relaxed_in": "r²SCAN", "starting_structure": "a guess, made by putting other elements into another crystal's structure, and relaxing or resizing it with learned potentials"}, "ground_state": {"method": "r²SCAN", "program": "dft", "energy_above_hull_meV_per_atom": 5, "magnetic_order": "antiferromagnetic", "kind_of_order_is_decided_in_this_method": false}, "notes_on_the_results": {"notes": ["The plasma frequency is 2.78 eV in the ab plane and 3.03 along c, with a root mean square of 2.87. On their own k-mesh, these sums have 0.57 states per eV and atom at the Fermi level.", "The resistivity times λ is 20.5 × 10⁻¹⁶ Ω m² in the ab plane and 17.4 along c, with a harmonic mean of 19.4.", "The remaining notes are on the crystal's structure and ground state.", "The magnetic order is undecided, since the lowest states are too close to rank with confidence.", "In its magnetic order, a distortion strains the crystal by up to 0.7%, which is averaged out in the structure that is given."]}, "run_times": {"this_property": ["r²SCAN single point with band energies, 32 runs (20 atoms, 288 k-points, spin-polarised): from 57 s (bands at 50 k-points) to 3.5 min (bands at 320 k-points) on 16 vCPUs (AMD EPYC), summing to 69 min.", "BoltzTraP2, band interpolation and Boltzmann transport, 5 runs (20 atoms, 24 bands): from 5 s (50 irreducible k-points) to 37 s (1,932 irreducible k-points) on 4 vCPUs (AMD EPYC), summing to 63 s.", "BoltzTraP2, band interpolation and Boltzmann transport (20 atoms, 24 bands, 5,338 irreducible k-points): 1.7 min on 32 vCPUs (Intel Xeon).", "Together these used 19 vCPU-hours."]}}